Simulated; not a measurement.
{"series": "Wet etching by NH₂OH, by its O, with 3 further water molecules: Si–OH, with OH or OSiH₃ on the centre", "what_changes": "the number of OSiH₃ groups on the centre", "about": "These values are gathered from the members' own records, and the series may have further members that aren't given here. A pair of members is compared in the methods that have both. The methods disagree on it if two put it in opposite orders, each by more than any stated margin, and it's otherwise too close to tell if one is within that margin. Signs are counted likewise. A percentage is null where the mean size is within the margin. Agreement between methods doesn't show that they're right.", "quantities": [{"quantity": "the free-energy barrier at 25 °C, in kJ/mol, as the largest rise from the separate reactants, their complex or an intermediate", "methods_and_checks": ["Each cluster is a free molecule, whose name gives the bond that breaks after a dash, or as atoms 1 and 2 of its SMILES, and one step's rate isn't a film's etch rate. The functionals' values are def2-TZVPD single points by PySCF 2.15.1, in SMD water unless another continuum is named, on B3LYP-D4's structures, which a learned potential proposed, and with B3LYP-D4's vibrations. Any CCSD(T) is Psi4 1.11's DLPNO, with MP2's correction to the basis limit and ωB97M-V's solvation. The separate reactants are the cluster alone, and the etchant with its waters, each at 1 mol/L but for water, which is pure. Every method's barrier is along the path whose top is the lowest found by ωB97M-V, though it may start from a minimum beside that path, and every method's highest free energy is on that same path, which needn't be the lowest by the other methods. These calculations missed their check against measurements. ωB97M-V's barriers are 13 kJ/mol (17%) off on average for molecules in water, and order 49 of 53 clearly different pairs rightly, but its differences are about as far off as the measured ones are large. Against films' etch rates it's 27 kJ/mol (30%) off for Si, Ge and their compounds, and 44 (54%) too low for metals' oxides. It orders only 24 of 35 clear pairs of films rightly, and wrongly makes nitride faster than silica in dilute HF, and Ge slower than Si in H₂O₂."], "members": [{"member": "Si(OH)₃–OH", "note": "Associative. Its record lists a doubt.", "ωB97M-V": 75.1, "PBE0-D3(BJ)": 73.4, "r²SCAN-D4": 65.1, "LC-ωPBE-D3(BJ)": 75.2, "CCSD(T)": 78.6, "ωB97M-V in C-PCM": 77.7}, {"member": "Si(OSiH₃)₃–OH", "note": "Associative.", "ωB97M-V": 76.9, "PBE0-D3(BJ)": 82.5, "r²SCAN-D4": 74.8, "LC-ωPBE-D3(BJ)": 82.7, "ωB97M-V in C-PCM": 82.0}], "agreement": {"margin": 4.0, "all methods": {"on_each_member's_sign": {"agree": 2, "disagree": 0}, "on_each_pair's_order": {"agree": 0, "disagree": 0, "too_close_to_tell": 1}}, "PBE0-D3(BJ) against ωB97M-V": {"on_each_member's_sign": {"agree": 2, "disagree": 0}, "on_each_pair's_order": {"agree": 0, "disagree": 0, "too_close_to_tell": 1}, "mean_difference": 1.95, "mean_absolute_difference_as_percent_of_the_mean_size": 4.8, "mean_absolute_difference_in_changes_between_members_as_percent_of_their_mean_size": null}, "r²SCAN-D4 against ωB97M-V": {"on_each_member's_sign": {"agree": 2, "disagree": 0}, "on_each_pair's_order": {"agree": 0, "disagree": 0, "too_close_to_tell": 1}, "mean_difference": -6.05, "mean_absolute_difference_as_percent_of_the_mean_size": 8.0, "mean_absolute_difference_in_changes_between_members_as_percent_of_their_mean_size": null}, "LC-ωPBE-D3(BJ) against ωB97M-V": {"on_each_member's_sign": {"agree": 2, "disagree": 0}, "on_each_pair's_order": {"agree": 0, "disagree": 0, "too_close_to_tell": 1}, "mean_difference": 2.95, "mean_absolute_difference_as_percent_of_the_mean_size": 3.9, "mean_absolute_difference_in_changes_between_members_as_percent_of_their_mean_size": null}, "ωB97M-V in C-PCM against ωB97M-V": {"on_each_member's_sign": {"agree": 2, "disagree": 0}, "on_each_pair's_order": {"agree": 0, "disagree": 0, "too_close_to_tell": 1}, "mean_difference": 3.85, "mean_absolute_difference_as_percent_of_the_mean_size": 5.1, "mean_absolute_difference_in_changes_between_members_as_percent_of_their_mean_size": null}}}, {"quantity": "the path's highest free energy above the separate reactants at 25 °C, in kJ/mol", "methods_and_checks": ["Each cluster is a free molecule, whose name gives the bond that breaks after a dash, or as atoms 1 and 2 of its SMILES, and one step's rate isn't a film's etch rate. The functionals' values are def2-TZVPD single points by PySCF 2.15.1, in SMD water unless another continuum is named, on B3LYP-D4's structures, which a learned potential proposed, and with B3LYP-D4's vibrations. Any CCSD(T) is Psi4 1.11's DLPNO, with MP2's correction to the basis limit and ωB97M-V's solvation. The separate reactants are the cluster alone, and the etchant with its waters, each at 1 mol/L but for water, which is pure. Every method's barrier is along the path whose top is the lowest found by ωB97M-V, though it may start from a minimum beside that path, and every method's highest free energy is on that same path, which needn't be the lowest by the other methods. These calculations missed their check against measurements. ωB97M-V's barriers are 13 kJ/mol (17%) off on average for molecules in water, and order 49 of 53 clearly different pairs rightly, but its differences are about as far off as the measured ones are large. Against films' etch rates it's 27 kJ/mol (30%) off for Si, Ge and their compounds, and 44 (54%) too low for metals' oxides. It orders only 24 of 35 clear pairs of films rightly, and wrongly makes nitride faster than silica in dilute HF, and Ge slower than Si in H₂O₂."], "members": [{"member": "Si(OH)₃–OH", "ωB97M-V": 75.1, "PBE0-D3(BJ)": 73.4, "r²SCAN-D4": 65.1, "LC-ωPBE-D3(BJ)": 75.2, "CCSD(T)": 78.6, "ωB97M-V in C-PCM": 77.7}, {"member": "Si(OSiH₃)₃–OH", "ωB97M-V": 76.9, "PBE0-D3(BJ)": 82.5, "r²SCAN-D4": 74.8, "LC-ωPBE-D3(BJ)": 82.7, "ωB97M-V in C-PCM": 82.0}], "agreement": {"margin": 4.0, "all methods": {"on_each_member's_sign": {"agree": 2, "disagree": 0}, "on_each_pair's_order": {"agree": 0, "disagree": 0, "too_close_to_tell": 1}}, "PBE0-D3(BJ) against ωB97M-V": {"on_each_member's_sign": {"agree": 2, "disagree": 0}, "on_each_pair's_order": {"agree": 0, "disagree": 0, "too_close_to_tell": 1}, "mean_difference": 1.95, "mean_absolute_difference_as_percent_of_the_mean_size": 4.8, "mean_absolute_difference_in_changes_between_members_as_percent_of_their_mean_size": null}, "r²SCAN-D4 against ωB97M-V": {"on_each_member's_sign": {"agree": 2, "disagree": 0}, "on_each_pair's_order": {"agree": 0, "disagree": 0, "too_close_to_tell": 1}, "mean_difference": -6.05, "mean_absolute_difference_as_percent_of_the_mean_size": 8.0, "mean_absolute_difference_in_changes_between_members_as_percent_of_their_mean_size": null}, "LC-ωPBE-D3(BJ) against ωB97M-V": {"on_each_member's_sign": {"agree": 2, "disagree": 0}, "on_each_pair's_order": {"agree": 0, "disagree": 0, "too_close_to_tell": 1}, "mean_difference": 2.95, "mean_absolute_difference_as_percent_of_the_mean_size": 3.9, "mean_absolute_difference_in_changes_between_members_as_percent_of_their_mean_size": null}, "ωB97M-V in C-PCM against ωB97M-V": {"on_each_member's_sign": {"agree": 2, "disagree": 0}, "on_each_pair's_order": {"agree": 0, "disagree": 0, "too_close_to_tell": 1}, "mean_difference": 3.85, "mean_absolute_difference_as_percent_of_the_mean_size": 5.1, "mean_absolute_difference_in_changes_between_members_as_percent_of_their_mean_size": null}}}, {"quantity": "the free energy of the whole reaction with the neutral reagent, between separate molecules with no explicit water at 25 °C, in kJ/mol", "methods_and_checks": ["Each cluster is a free molecule, whose name gives the bond that breaks after a dash, or as atoms 1 and 2 of its SMILES, and one step's rate isn't a film's etch rate. The functionals' values are def2-TZVPD single points by PySCF 2.15.1, in SMD water unless another continuum is named, on B3LYP-D4's structures, which a learned potential proposed, and with B3LYP-D4's vibrations. Any CCSD(T) is Psi4 1.11's DLPNO, with MP2's correction to the basis limit and ωB97M-V's solvation. The separate reactants are the cluster alone, and the etchant with its waters, each at 1 mol/L but for water, which is pure.", "Against eight measured equilibria, ωB97M-V's net reactions are 28 kJ/mol (109%) too favourable for the four in which HF replaces a borate's OH, and 6 (47%) off on average for the rest."], "members": [{"member": "Si(OH)₃–OH", "ωB97M-V": 14.0, "PBE0-D3(BJ)": 15.6, "r²SCAN-D4": 13.9, "LC-ωPBE-D3(BJ)": 15.7, "CCSD(T)": 12.8, "ωB97M-V in C-PCM": 16.9}, {"member": "Si(OSiH₃)₃–OH", "ωB97M-V": 11.5, "PBE0-D3(BJ)": 14.6, "r²SCAN-D4": 11.8, "LC-ωPBE-D3(BJ)": 14.0, "CCSD(T)": 11.0, "ωB97M-V in C-PCM": 15.2}], "agreement": {"margin": 4.0, "all methods": {"on_each_member's_sign": {"agree": 2, "disagree": 0}, "on_each_pair's_order": {"agree": 0, "disagree": 0, "too_close_to_tell": 1}}, "PBE0-D3(BJ) against ωB97M-V": {"on_each_member's_sign": {"agree": 2, "disagree": 0}, "on_each_pair's_order": {"agree": 0, "disagree": 0, "too_close_to_tell": 1}, "mean_difference": 2.35, "mean_absolute_difference_as_percent_of_the_mean_size": 18.4, "mean_absolute_difference_in_changes_between_members_as_percent_of_their_mean_size": null}, "r²SCAN-D4 against ωB97M-V": {"on_each_member's_sign": {"agree": 2, "disagree": 0}, "on_each_pair's_order": {"agree": 0, "disagree": 0, "too_close_to_tell": 1}, "mean_difference": 0.1, "mean_absolute_difference_as_percent_of_the_mean_size": 1.6, "mean_absolute_difference_in_changes_between_members_as_percent_of_their_mean_size": null}, "LC-ωPBE-D3(BJ) against ωB97M-V": {"on_each_member's_sign": {"agree": 2, "disagree": 0}, "on_each_pair's_order": {"agree": 0, "disagree": 0, "too_close_to_tell": 1}, "mean_difference": 2.1, "mean_absolute_difference_as_percent_of_the_mean_size": 16.5, "mean_absolute_difference_in_changes_between_members_as_percent_of_their_mean_size": null}, "CCSD(T) against ωB97M-V": {"on_each_member's_sign": {"agree": 2, "disagree": 0}, "on_each_pair's_order": {"agree": 0, "disagree": 0, "too_close_to_tell": 1}, "mean_difference": -0.85, "mean_absolute_difference_as_percent_of_the_mean_size": 6.7, "mean_absolute_difference_in_changes_between_members_as_percent_of_their_mean_size": null}, "ωB97M-V in C-PCM against ωB97M-V": {"on_each_member's_sign": {"agree": 2, "disagree": 0}, "on_each_pair's_order": {"agree": 0, "disagree": 0, "too_close_to_tell": 1}, "mean_difference": 3.3, "mean_absolute_difference_as_percent_of_the_mean_size": 25.9, "mean_absolute_difference_in_changes_between_members_as_percent_of_their_mean_size": null}}}]}